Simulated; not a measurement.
{"formula": "Nb2V3Si", "space_group": "P6_3/mmc", "property": "electric field gradients and quadrupole couplings", "method": {"name": "r²SCAN", "program": "dft", "known_error": "In our tests on 74 crystals, 83 quadrupole couplings of various elements lay typically 10% from the measured ones, and within 25% four times in five, though small ones can be far off."}, "notes": ["The gradients are for atoms at rest. Vzz is the tensor's principal value of largest size. A coupling is the size of eQVzz/h, for the isotope's tabulated quadrupole moment Q (Stone, IAEA, INDC(NDS)-0833, 2021)."], "caution": "Some of these results are doubtful; see the notes after them.", "values": {"sites": {"Nb": {"Vzz_1e21_V_per_m2": -3.44, "asymmetry": 0.0, "Vzz_axis": "along c (towards a neighbouring Nb)", "isotope": "93Nb", "quadrupole_coupling_size_MHz": 26.6, "highest_NQR_line_MHz": 4.44}, "V": {"Vzz_1e21_V_per_m2": -0.9, "asymmetry": 0.3, "isotope": "51V", "quadrupole_coupling_size_MHz": 1.13, "highest_NQR_line_MHz": 0.239}, "Si": {"Vzz_1e21_V_per_m2": -2.42, "asymmetry": 0.0}}}, "structure": {"cell": {"a": 4.899, "c": 8.457}, "sites": [["Nb", "4f", "1/3", "2/3", 0.0609], ["V", "6h", 0.8301, 0.6602, 0.25], ["Si", "2a", 0, 0, 0]], "relaxed_in": "r²SCAN", "starting_structure": "a calculated one from the Alexandria database"}, "ground_state": {"method": "r²SCAN", "program": "dft", "energy_above_hull_meV_per_atom": 30, "magnetic_order": "none"}, "notes_on_the_results": {"notes": ["By Löwdin's projections, Nb's d orbitals hold 4.39 electrons, and dxy + dx²−y² − (dxz + dyz)/2 − dz² is 0.00, with z along the axis of Vzz. These counts move charge from anions to cations, so they compare only between sites with like neighbours, and to about 0.03 electron. A positive imbalance makes Vzz more positive, but uneven p orbitals, which aren't counted, often outweigh it.", "At V and Si, a coarser mesh of k-points may change the gradient by up to a quarter, or by 0.04 × 10²¹ V/m² where it is small."]}, "run_times": {"this_property": ["r²SCAN single point with electric field gradients (12 atoms, 1,352 k-points): 13 s on 16 vCPUs (Intel Xeon).", "r²SCAN single point with electric field gradients (12 atoms, 600 k-points): 34 s on 4 vCPUs (Intel Xeon).", "r²SCAN single point (12 atoms, 600 k-points): 47 s on 4 vCPUs (Intel Xeon).", "Together these used 8.9 vCPU-minutes."]}}